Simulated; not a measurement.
{"formula": "BiMnO4", "space_group": "I4_1md", "property": "electric field gradients and quadrupole couplings", "method": {"name": "r²SCAN+U (U = 1.7 eV on Mn)", "program": "dft", "known_error": "In our tests on 74 crystals, none a known magnet or with a U, 83 quadrupole couplings lay typically 10% from the measured ones, but small ones can be far off, and in four salts with nearly degenerate d orbitals Fe's Mössbauer splittings were mostly 1.6 to 3 times too large."}, "notes": ["The gradients are for atoms at rest. Vzz is the tensor's principal value of largest size. A coupling is the size of eQVzz/h, for the isotope's tabulated quadrupole moment Q (Stone, IAEA, INDC(NDS)-0833, 2021, and for Bi arXiv:2503.19488). A site's number counts its element's sites in the structure's order. The gradients are calculated with harder PAW data than usual, which can change the gradients at elements other than Bi by about a tenth.", "Spin–orbit coupling is left out, which can move the gradients at and beside Bi. In our tests it moved some heavy elements' by next to nothing, and Bi's in Bi₂Se₃ by over half.", "The gradients are those of the magnetic state, whose order, uneven filling of the orbitals or slight distortion can give a site a gradient or an asymmetry that the structure's symmetry forbids. Where it makes a site's atoms differ, the largest is given. An NQR line leaves out the hyperfine field of that order, which would split it.", "The remaining notes are on the crystal's structure and ground state.", "r²SCAN+U can choose the wrong magnetic order, or give one to a crystal that really has none."], "caution": "Some of these results are doubtful; see the notes after them.", "structure": {"cell": {"a": 6.835, "c": 6.285}, "sites": [["Mn", "4a", 0, 0, 0], ["Bi", "4a", 0, 0, 0.4889], ["O", "8b", 0, 0.1886, 0.7573], ["O", "8b", 0, 0.1915, 0.2268]], "relaxed_in": "r²SCAN+U (U = 1.7 eV on Mn)", "starting_structure": "a guess, made by putting other elements into a structure that a learned potential had relaxed, and scaling its cell"}, "values": {"sites": {"Mn": {"Vzz_1e21_V_per_m2": -3.11, "asymmetry": 0.92, "isotope": "55Mn", "quadrupole_coupling_size_MHz": 24.8, "highest_NQR_line_MHz": 6.66}, "Bi": {"Vzz_1e21_V_per_m2": -19.6, "asymmetry": 0.04, "Vzz_axis": "along c", "isotope": "209Bi", "quadrupole_coupling_size_MHz": 200, "highest_NQR_line_MHz": 33.4}, "O1": {"Vzz_1e21_V_per_m2": -12.7, "asymmetry": 0.39, "isotope": "17O", "quadrupole_coupling_size_MHz": 7.86, "highest_NQR_line_MHz": 2.29}, "O2": {"Vzz_1e21_V_per_m2": -11.9, "asymmetry": 0.3, "isotope": "17O", "quadrupole_coupling_size_MHz": 7.36, "highest_NQR_line_MHz": 2.17}}}, "ground_state": {"method": "r²SCAN+U", "program": "dft", "energy_above_hull_meV_per_atom": 135, "magnetic_order": "ferromagnetic", "kind_of_order_is_decided_in_this_method": false}, "notes_on_the_results": {"notes": ["By Löwdin's projections, Bi's p orbital along the axis of Vzz holds 0.56 electrons, and the two across it 0.55 each on average. These counts move charge from anions to cations, so they compare only between sites with like neighbours, and to about 0.03 electron. In our tests an imbalance of under 0.2 electron followed the gradient poorly.", "At Mn, O1 and O2, a coarser mesh of k-points may change the gradient by up to a quarter, or by 0.04 × 10²¹ V/m² where it is small.", "Where the asymmetry is near 1, Vzz's sign and axis say little.", "The remaining notes are on the crystal's structure and ground state.", "The electrons with a U may settle in several states, and this is the lowest that a search found in this cell.", "The crystal comes out as a metal with its U, which suits insulators: a U favours moments, and an order of charges or orbitals that would open a gap can be missed."]}, "run_times": {"this_property": ["r²SCAN+U single point with electric field gradients, 2 runs (12 atoms, spin-polarised, 800 eV cutoff): 35 s (576 k-points) and 55 s (11×11×11 k-mesh) on 16 vCPUs (AMD EPYC).", "r²SCAN+U single point (12 atoms, 576 k-points, spin-polarised): 35 s on 16 vCPUs (AMD EPYC).", "Together these used 33 vCPU-minutes."]}}